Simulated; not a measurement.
{"formula": "GaSb", "space_group": "F-43m", "property": "point defect", "of": {"defect": "interstitial Sb"}, "method": {"name": "r²SCAN+rVV10 supercell at one k-point, searched from several starting structures in PBEsol, corrected for its size, and set against HSE06's band edges, with the energies of the states that are stable or nearly so from a larger supercell of 128 atoms", "program": "VASP 6.6.1, with our DFT code for the band edges and the permittivity, and pydefect 0.10.1 for the correction", "known_error": "This sort of defect wasn't checked systematically, but donors' levels deeper than 0.1 eV were 0.4 eV from measured ones on average, and anion vacancies' 0.6 eV; formation energies were 0.5 eV off for Schottky and Frenkel pairs, nearly all in halides, and a like calculation of neutral oxygen vacancies was 0.8 eV off; those tests had no larger supercell."}, "notes": ["Charges from +1 to −3 were calculated, in a supercell of 54 atoms whose images lie 12.9 Å apart. There, at one mean-value k-point, away from Γ, VASP relaxed 19 defect structures with PBEsol, and then, with r²SCAN+rVV10, the best at each charge that the defect held. A relaxation stops, often at its first step in the second functional, once it is predicted to gain under 4 meV more in the first or 8 meV in the second, and that gain is counted. One that runs out of steps may have up to 50 meV left. The size correction (after Kumagai and Oba) uses a static permittivity of 16.2. Across a direct gap of only 0.52 eV that permittivity may be too large, and so the correction too small.", "The remaining notes are on the crystal's structure and ground state.", "Without spin–orbit coupling, a narrow gap in r²SCAN+rVV10 of a compound of Sb, Te, Hg or Tl can be too wide as well as too narrow.", "With spin–orbit coupling a gap in r²SCAN+rVV10 is usually too narrow, so it needn't be nearer the real one than the gap without."], "caution": "Some of these results are doubtful; see the notes after them.", "structure": {"cell": {"a": 6.104}, "sites": [["Ga", "4a", 0, 0, 0], ["Sb", "4c", 0.25, 0.25, 0.25]], "relaxed_in": "r²SCAN+rVV10", "starting_structure": "a calculated one from the Materials Project"}, "values": {"host_band_gap_eV": 0.87, "stable_charges": [1, 0, -1], "transition_levels": [{"charges": "+1/0", "above_valence_band_eV": 0.14, "below_conduction_band_eV": 0.73}, {"charges": "0/-1", "above_valence_band_eV": 0.71, "below_conduction_band_eV": 0.16}], "formation_energy_with_fermi_level_at_valence_band_top_eV": {"+1": 3.32, "0": 3.46, "-1": 4.17, "-2": 5.35, "-3": 6.51}, "formation_energy_with_fermi_level_in_mid_gap_eV": 3.46, "growth_for_these_energies": {"favours_the_defect": "most", "chemical_potentials_from_elements_at_0_K_eV": {"Sb": 0.0}, "in_equilibrium_with": ["elemental Sb"]}, "opposite_growth": {"chemical_potentials_from_elements_at_0_K_eV": {"Sb": -0.41}, "in_equilibrium_with": ["elemental Ga"], "adds_to_formation_energy_eV": 0.41}, "unpaired_electrons": {"+1": 0, "0": 1, "-1": 0}, "capture_of_a_carrier": {"charge_before": -1, "captures": "hole", "zero_phonon_line_eV": 0.71, "relaxation_energy_eV": 0.1, "mean_phonon_energy_meV": 19, "huang_rhys_factor": 5.1, "classical_barrier_to_nonradiative_capture_eV": 0.93, "emission_peak_if_radiative_eV": 0.61, "emission_width_at_300_K_eV": 0.17}}, "ground_state": {"method": "r²SCAN+rVV10", "program": "our DFT code", "energy_above_hull_meV_per_atom": 0, "magnetic_order": "none"}, "notes_on_the_results": {"notes": ["Aligned by the mean electrostatic potential, HSE06's valence-band top lies 0.14 eV below r²SCAN+rVV10's, and its conduction-band bottom 0.23 eV above r²SCAN+rVV10's, whose gap is 0.50 eV with the supercell's settings. These values leave out spin–orbit coupling, which narrows the ground state's gap by 0.22 eV. Unless it is said below, a deep level stays put while those edges move, so its depth changes by that edge's shift.", "With r²SCAN+rVV10, VASP also relaxed the states that are stable or nearly so in a larger supercell, of 128 atoms whose images lie 17.3 Å apart, and corrected them likewise. That changed their energies by −0.06 eV at +1, +0.07 eV at 0, +0.11 eV at 0 with the hole trapped and −0.01 eV at −1. The results include those changes, while the structures, the relaxation that follows a capture and any other state's energy are the first cell's. Counting from the valence-band top, the first cell alone gave (0/−1) at 0.80 eV.", "At a charge of −1, it has 3 Ga at 2.49 to 2.77 Å and 2 Sb at 2.89 to 3.01 Å, and one Sb atom has moved 1.6 Å away from it. At a charge of 0, with one unpaired electron and 54% of the atoms' spin on two Sb, it has 3 Ga at 2.53 to 2.84 Å and 2 Sb at 2.83 to 3.06 Å, and one Sb atom has moved 1.5 Å away from it. At a charge of +1, it has 3 Ga at 2.59 to 2.89 Å and 1 Sb at 2.76 Å, and one Sb atom has moved 1.6 Å away from it.", "At a charge of −3 it or the atoms near it can rearrange, but the best such structure that was found misses being stable by 0.59 eV where it comes nearest: it has 3 Ga at 2.57 to 2.76 Å and 2 Sb at 2.83 to 3.13 Å, and one Sb atom has moved 1.6 Å away from it.", "At a charge of −1 the defect can capture a hole from the valence-band top, which frees 0.71 eV. The atoms then move, by 1.9 amu^½ Å in mass-weighted distance, and give 0.10 eV to phonons, so the emission peaks at 0.61 eV. By the forces that set off that motion, the phonons' mean energy is 19 meV, and so the Huang–Rhys factor is 5.1. That makes the band 0.10 eV wide at half its height in the cold, and 0.17 eV at 300 K. The two states' parabolas cross 0.93 eV up, which is the classical barrier to capture without light. Any error in HSE06's gap passes into these energies. Stiff modes rule the phonons' mean energy, so the Huang–Rhys factor is a lower bound. In our tests in GaN, this method's emission peaks were 0.15 to 0.9 eV too low.", "At a charge of −3 at least one starting structure didn't settle, or rearranged the whole cell, and is left out.", "At a charge of −2, where it isn't stable, the last carriers may be the band's own, which only so small a cell holds near the defect. The level (+1/0) lies inside r²SCAN's own valence band, and would leave the gap if it moved with that edge to HSE06's. The level (0/−1) lies inside r²SCAN's own conduction band, and would leave the gap if it moved with that edge to HSE06's. Each charge's spin was chosen in PBEsol, at a k-point that splits degenerate levels, so a higher one may be the true one. Only the nearest neighbours are listed, so longer bonds may be left out."]}, "run_times": {"this_property": ["Our DFT code, r²SCAN single point, 2 runs (2 atoms): 3 s (6×6×6 k-mesh) and 4 s (9×9×9 k-mesh) on 4 vCPUs (AMD EPYC).", "Our DFT code, r²SCAN single point with band energies, 3 runs (2 atoms, 7×7×7 k-mesh): from 3 s (bands at 9 k-points) to 5 s (bands at 83 k-points) on 4 vCPUs (AMD EPYC), summing to 12 s.", "Our DFT code, HSE06 single point with band energies (2 atoms, 7×7×7 k-mesh, bands at 3 k-points): 19 s on 16 vCPUs (AMD EPYC).", "Our DFT code, r²SCAN DFPT Γ-point phonons, permittivity and Born charges with their ground state (2 atoms, 9×9×9 k-mesh, 9×9×9 k-mesh for the density and further k-points of its own for the field's response): 13 s on 4 vCPUs (AMD EPYC).", "pydefect, finite-size charge corrections, 31 runs: 2 to 3 s each on 4 vCPUs, summing to 63 s.", "Its runs, timed or not, include those on the perfect crystal, and any on an element, but not those behind its hull of competing phases."]}}